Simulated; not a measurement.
{"step": "Rh(CH3NC(CH3)NCH2)(CO)2* → Rh(CO)2* + CH3NC(CH3)NCH2*", "face": "RhAl(110)", "about": "Part of a network of reactions for the thermal atomic layer deposition of RhAl on itself. The slab was cut from the crystal at rev-vdW-DF2's lattice (a = 2.990 Å), and is 6.4 Å thick, with its lowest 50% of atoms held and Al and Rh outermost. In rev-vdW-DF2 it had the lowest surface energy of 8 endings of 5 low-index faces that aren't polar, each in its smallest cell, at chemical potentials midway between those of the film's equilibria with its two neighbouring solids. In rev-vdW-DF2's tests of this slab with Cl, CO and an adatom, a finer k-mesh than the energies' moved an energy of adsorption by up to 0.04 eV (2.3%), a wider cell (where the site was the same) by 0.009 eV (0.5%), and more held layers by 0.06 eV (3.7%), where the percentages are of those energies' mean size.", "method": "Plane-wave PAW DFT in our DFT code. rev-vdW-DF2 made the structures and vibrations, from starts that learned potentials proposed, and r²SCAN+rVV10, optB88-vdW and RPBE are single points on those structures. optB88-vdW is close kin to rev-vdW-DF2, so their agreement shows little, and RPBE has no dispersion, so it binds large fragments too weakly. A star marks what is adsorbed. Each fragment is alone in its cell on a clean face, where a film that grows is crowded and rough. Energies are electronic, with no zero-point energy unless they say so. The slab is Al56Rh56, with its lowest 56 atoms held, in a cell of 1.77 nm² by 25 Å, with a dipole correction. Its k-mesh is 2×2 shifted for structures and 2×2 shifted for energies, which are extrapolated from a Gaussian smearing of 0.2 eV. Each energy had a search for lower electronic states. rev-vdW-DF2's also tested for a magnet, and the other methods have spin only where it found one. Wavenumbers are with the slab held still, so by the reduced mass the stretch of a bond to one of its atoms is too low, by up to about half where that atom is much the lighter. Reactants and products are each at their lowest found, and apart, from runs that aren't among those timed here. Atoms count as bonded within 1.22 times the sum of their covalent radii plus 0.1 Å, and hollows of different stacking aren't told apart.", "search": "The learned potential PET-MAD began 32 scans, and refined the lowest, which it also tried at 24 other places. Another learned potential climbed from 32 copies of the lowest tops. DFT tried 2 of the lowest paths, and a lower one may exist. Moves between sites and conformers are taken to be faster than the step. One calculator jumped between all these structures, which is the likely cause of any warning on its trajectory's energy.", "known_errors": ["Against 15 barriers of small molecules on Ru, Rh, Ir and NiAl, derived from measurements (three are those of functionals that match molecular beams, one of them RPBE), the mean absolute error was 0.41 eV (46% of the mean size) in rev-vdW-DF2, 0.50 (55%) in r²SCAN+rVV10, 0.35 (39%) in optB88-vdW and 0.16 (18%) in RPBE. On average rev-vdW-DF2 put the 7 from the gas 0.56 eV (77%) too low, the 5 splittings on the surface 0.29 eV (31%) too low and the 3 recombinations 0.28 eV (22%) too high. In rev-vdW-DF2, 29 differences between them of over 0.2 eV (0.87 on average) were 58% off, and 86% had the right sign. So rev-vdW-DF2 missed our pass mark (0.2 eV and 25%, with differences under 50% off and 85% right in sign). RPBE met it. Trends between faces are barely tested. No measured case had a halogen, a precursor or a large ligand, or was on Mo or a silicide.", "In all 26 whole reactions that were checked against tabulated enthalpies (of metal halides, carbonyls and RuO₄), all four methods put the way from the gaseous precursor to the film too far uphill, by a mean 1.6 to 1.9 eV a molecule (47% to 57% of the mean size). Their spread doesn't show this error, and how it's shared among the steps is unknown.", "A random 162 steps were searched again on PET-MAD alone, about three times as hard and from another seed. In rev-vdW-DF2 its top was over 0.1 eV lower (about 14% of a typical barrier) in 24, and that much higher in 11. Only 10 of the lower ones were converged saddles that lead to the products, and those were at most 0.5 eV lower.", "As a test of the program alone, VASP made r²SCAN+rVV10 single points on the same structures for 1099 steps of smaller fragments without spin. Its barriers differed from our DFT code's by a mean 0.004 eV (0.6% of their mean size), and by at most 0.03."], "outcome": "The top is a saddle that was converged on DFT's forces, with a negative curvature along its mode. DFT relaxations from its two sides gave the structures before and after it. Those could stop at 0.05 eV/Å, so either may be a shelf and no true minimum.", "top_above_the_reactants_eV": {"rev-vdW-DF2": 0.23, "r²SCAN+rVV10": 0.22, "optB88-vdW": 0.22, "RPBE": 0.31, "range": "0.09 eV, 37% of their mean size (0.01 eV without RPBE)"}, "reaction_energy_eV": {"rev-vdW-DF2": -0.69, "r²SCAN+rVV10": -0.67, "optB88-vdW": -0.69, "RPBE": -0.69, "range": "0.02 eV, 3% of their mean size (0.02 eV without RPBE)", "signs": "agree"}, "rates": {"about": "By transition-state theory, at kT/h over the highest in free energy of the top and the two sides, with no tunnelling, diffusion or count of equivalent paths. Where two fragments meet, a constant is per site, and is to be multiplied by both coverages. The adsorbate's atoms vibrate harmonically on a rigid slab, with imaginary modes and those under 50 cm⁻¹ raised to that, which understates the entropy of what is loosely bound.", "°C": [200, 300, 400], "forward": {"rev-vdW-DF2_zero_point_change_to_the_top_eV": -0.02, "rev-vdW-DF2_prefactor_over_the_top_at_300_°C_per_s": "2.8e+12", "log10_rate_constant_per_s": {"rev-vdW-DF2": [10.2, 10.6, 10.9], "r²SCAN+rVV10": [10.3, 10.7, 11.0], "optB88-vdW": [10.3, 10.7, 11.0], "RPBE": [9.3, 9.9, 10.3], "range": [1.0, 0.8, 0.7], "range_without_RPBE": [0.1, 0.1, 0.1]}}, "backward": {"rev-vdW-DF2_zero_point_change_to_the_top_eV": -0.01, "rev-vdW-DF2_prefactor_over_the_top_at_300_°C_per_s": "1.3e+12", "log10_rate_constant_per_s": {"rev-vdW-DF2": [2.4, 4.1, 5.3], "r²SCAN+rVV10": [2.8, 4.4, 5.5], "optB88-vdW": [2.5, 4.2, 5.3], "RPBE": [1.4, 3.3, 4.6], "range": [1.4, 1.1, 0.9], "range_without_RPBE": [0.4, 0.3, 0.2]}}}, "in_rev-vdW-DF2": {"apart": {"Rh(CH3NC(CH3)NCH2)(CO)2*": "Rh to 2 Al and 2 Rh; C to 1 Rh (×3); N to 1 Al and 1 Rh", "Rh(CO)2*": "Rh to 2 Al and 2 Rh; C to 1 Rh (×2)", "CH3NC(CH3)NCH2*": "C to 1 Rh; N to 1 Al and 1 Rh; N to 1 Al"}, "along_the_path": {"before": {"eV_against_the_top_on_the_structures_mesh": -0.23, "parting_Rh1–N11_Å": 2.18, "bonded": "Rh to 2 Al and 2 Rh; C to 1 Rh (×3); N to 1 Al and 1 Rh"}, "top": {"eV_against_the_top_on_the_structures_mesh": 0.0, "parting_Rh1–N11_Å": 2.48, "bonded": "Rh to 2 Al and 2 Rh; C to 1 Rh (×3); N to 1 Al and 1 Rh"}, "after": {"eV_against_the_top_on_the_structures_mesh": -0.62, "parting_Rh1–N11_Å": 3.91, "bonded": "Rh to 2 Al and 2 Rh; C to 1 Rh (×3); N to 1 Al; N to 1 Rh"}}, "at_the_top": {"bonds_to_the_slab_Å": {"Rh1–Al(s)": [2.33, 2.44], "Rh1–Rh(s)": [2.75, 2.79], "C2–Rh(s)": [2.14], "N5–Al(s)": [1.98], "N5–Rh(s)": [2.32], "C16–Rh(s)": [2.05], "C18–Rh(s)": [2.02]}, "own_bonds_Å": {"C2–N5": 1.47, "N5–C6": 1.39, "C6–C7": 1.51, "Rh1–N11": 2.48, "C6–N11": 1.31, "N11–C12": 1.47, "Rh1–C16": 2.02, "C16–O17": 1.18, "Rh1–C18": 2.04, "C18–O19": 1.18}, "bader_charge_e": -1.94, "bader_charges_e": {"Rh1": -0.52, "C2": 0.15, "N5": -1.29, "C6": 0.98, "C7": 0.01, "N11": -1.13, "C12": 0.33, "C16": 0.8, "O17": -1.1, "C18": 0.78, "O19": -1.1}, "work_function_eV": {"clean": 5.02, "with_it": 4.61}, "d_band_centre_of_the_bonded_atoms_when_clean_eV": -1.62, "largest_move_of_a_slab_atom_Å": 0.2, "wavenumbers_cm-1": "65i 45 55 69 100 114 119 136 159 165 175 199 208 212 228 257 293 333 370 376 389 404 426 464 485 530 558 620 709 804 921 990 1002 1055 1078 1108 1117 1129 1242 1343 1379 1411 1419 1424 1443 1461 1512 1795 1821 2910 2916 2945 2970 2973 3016 3032 3058", "structure_Å": "Rh1 0.00 0.00 1.66; C2 3.17 4.39 1.86; H3 2.47 5.06 2.39; H4 4.11 4.33 2.42; N5 2.59 3.05 1.63; C6 2.41 2.20 2.71; C7 2.67 2.77 4.08; H8 3.74 2.77 4.32; H9 2.33 3.82 4.12; H10 2.14 2.19 4.85; N11 2.12 0.94 2.53; C12 2.40 0.01 3.63; H13 2.59 -0.98 3.21; H14 1.55 -0.08 4.33; H15 3.29 0.31 4.20; C16 -1.15 1.63 2.02; O17 -1.50 2.14 3.02; C18 0.62 -1.93 1.91; O19 0.51 -2.60 2.87; Al(s) 1.20 0.81 -0.18; Al(s) -1.43 -0.98 -0.05; Rh(s) -1.38 1.70 -0.01; Rh(s) 1.10 -1.91 -0.05; Rh(s) 3.47 5.16 -0.12; Al(s) 3.62 2.47 0.04; Rh(s) 1.13 3.47 -0.12"}}, "notes": ["Whatever has over nine atoms other than H is in a wider cell than the rest. Each energy is taken against its own cell's clean slab."], "run_times": ["a search for a fragment's poses with the learned potential PET-MAD (131 atoms): 1,129 s on 16 vCPUs (AMD EPYC).", "a search for a step's saddles with the learned potential PET-MAD (131 atoms): 1,875 s on 16 vCPUs (AMD EPYC).", "rev-vdW-DF2 search for a saddle and its ends in our DFT code, with the learned potential PET-MAD choosing the steps (131 atoms): 1,533 s on 16 vCPUs (AMD EPYC).", "rev-vdW-DF2 relaxation of a slab in our DFT code (112 atoms): 67 s on 16 vCPUs (AMD EPYC).", "rev-vdW-DF2 single point on a slab in our DFT code, with a search for lower electronic states, 3 runs (112 to 131 atoms): 44 to 1,876 s each on 16 vCPUs (AMD EPYC, Intel Xeon).", "r²SCAN+rVV10 single point on a slab in our DFT code, with a search for lower electronic states, 2 runs (112 to 131 atoms): 187 to 207 s each on 16 vCPUs (AMD EPYC).", "optB88-vdW single point on a slab in our DFT code, with a search for lower electronic states, 2 runs (112 to 131 atoms): 58 to 199 s each on 16 vCPUs (AMD EPYC, Intel Xeon).", "RPBE single point on a slab in our DFT code, with a search for lower electronic states, 2 runs (112 to 131 atoms): 45 to 69 s each on 16 vCPUs (AMD EPYC, Intel Xeon).", "searches for saddles and their ends with a learned potential, and not DFT (131 atoms): 13 s on one shared H100.", "rev-vdW-DF2 force constants of an adsorbate by finite differences in our DFT code, 4 runs (131 atoms): 925 to 2,785 s each on 16 vCPUs (AMD EPYC, Intel Xeon)."]}